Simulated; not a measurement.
{"formula": "Ra5SnI5", "space_group": "C2/m", "property": "relaxed structure and formation energy", "method": {"name": "r²SCAN+rVV10", "program": "our DFT code", "known_error": "On compounds with a large volume per atom in our tests, it missed measured formation enthalpies by 0.06 eV per atom and volumes by 1.7% on average."}, "notes": ["A learned potential took the relaxation's first steps, and DFT finished it. No distortion of lower symmetry was looked for, except any that an order of spins or orbitals brings, so the crystal may be unstable against one.", "The values with spin–orbit coupling rest on a further run, with no atom moved. All the others leave it out. In our tests on six compounds, our DFT code and VASP differed by 0.01 eV per atom on average in the coupling's effect on the formation energy.", "The hull is built from a list of measured and predicted phases of these elements, in the same method. Most of those were relaxed by a learned potential and then loosely by DFT, which in a few left the potential's cell as it was.", "The states at the Fermi level are averaged over about 0.1 eV.", "A label such as Ra1 counts that element's sites, in the structure's order.", "The formation energy is relative to bcc Ra, grey Sn and solid I₂.", "Our list of phases has no other structure of this formula, so none was compared.", "Nearly all the compounds of Ra from which the hull is built are copies of like elements' compounds, so a missing competing phase is likelier than usual.", "Radium has no stable isotope, so this crystal is radioactive."], "values": {"formation_energy_eV_per_atom": -1.535, "energy_above_hull_meV_per_atom": 49, "cohesive_energy_eV_per_atom": 3.27, "band_gap_eV": 0.0, "states_at_fermi_level_per_eV_per_atom": 0.36, "unenhanced_sommerfeld_coefficient_mJ_per_K2_per_mol_of_atoms": 0.86, "density_g_per_cm3": 5.54, "volume_Å3_per_atom": 51.31, "magnetic_order": "none", "formation_energy_with_spin_orbit_eV_per_atom": -1.523, "band_gap_with_spin_orbit_eV": 0.0, "states_at_fermi_level_with_spin_orbit_per_eV_per_atom": 0.37, "dimensions_of_bonding": 3, "is_polar": false, "nearest_neighbours_Å": {"Ra–Sn": 3.43, "Ra–I": 3.58}, "neighbours": {"Ra1": "2 Sn at 3.60 Å and 4 I (2 at 3.68 and 2 at 3.71 Å)", "Ra2 and Ra3": "1 Sn at 3.43 to 3.46 Å and 5 I at 3.58 to 3.77 Å", "Sn": "6 Ra (2 at 3.43, 2 at 3.46 and 2 at 3.60 Å) [octahedron]", "I1": "4 Ra (2 at 3.58 and 2 at 3.63 Å)", "I2": "5 Ra at 3.61 to 3.71 Å", "I3": "5 Ra at 3.61 to 3.77 Å"}, "lowest_mixture_of_other_formulas": [{"formula": "RaI2", "space_group": "Pnma", "share_of_atoms": 0.682, "formation_energy_eV_per_atom": -2.064, "structure_is_by_analogy": true}, {"formula": "Ra2Sn", "space_group": "Pnma", "share_of_atoms": 0.273, "formation_energy_eV_per_atom": -0.648, "structure_is_by_analogy": true}, {"formula": "Ra", "share_of_atoms": 0.045}], "energy_above_that_mixture_meV_per_atom": 49}, "structure": {"cell": {"a": 16.097, "b": 7.203, "c": 10.285, "beta": 108.8}, "sites": [["Ra", "2a", 0, 0, 0], ["Ra", "4i", 0.3402, 0, 0.1579], ["Ra", "4i", 0.3437, 0, 0.6807], ["Sn", "2b", 0, 0.5, 0], ["I", "2d", 0, 0.5, 0.5], ["I", "4i", 0.164, 0, 0.8205], ["I", "4i", 0.1721, 0, 0.3417]], "relaxed_in": "r²SCAN+rVV10", "before_relaxation": {"source": "a guess, made by putting other elements into another crystal's structure, with its cell estimated from like compounds, by learned potentials and a fit to DFT's volumes", "space_group": "C2/m", "cell": {"a": 16.357, "b": 7.244, "c": 10.32, "beta": 108.75}, "sites": [["Ra", "2a", 0, 0, 0], ["Ra", "4i", 0.3436, 0, 0.1551], ["Ra", "4i", 0.3483, 0, 0.6824], ["Sn", "2b", 0, 0.5, 0], ["I", "2d", 0, 0.5, 0.5], ["I", "4i", 0.1662, 0, 0.8159], ["I", "4i", 0.1733, 0, 0.3397]]}}, "notes_on_the_results": {"notes": ["Through its 4 I, Ra1 shares edges with 2 Ra, and corners with 12 Ra (Ra–I–Ra 86 to 180°). Through its 5 I, Ra2 shares edges with 6 Ra, and corners with 7 Ra (Ra–I–Ra 84 to 180°). Through its 5 I, Ra3 shares edges with 5 Ra, and corners with 9 Ra (Ra–I–Ra 84 to 180°). That count leaves out Sn.", "The relaxed crystal is itself among the listed phases, one built by analogy with a form of Ba₅SnI₅.", "No moments survive from a start with parallel spins."]}, "run_times": {"relaxation_and_ground_state": ["The learned potential PET-MAD, first guess at the structure, which DFT may not use (11 atoms): 12 s on 4 vCPUs (Intel Xeon).", "Our DFT code, r²SCAN+rVV10 single point, 2 runs (11 atoms, spin-polarised): 79 s (30 k-points) and 2.1 min (36 k-points, light settings) on 16 vCPUs (Intel Xeon).", "Our DFT code, r²SCAN+rVV10 single point (11 atoms, 36 k-points, light settings): 52 s on 4 vCPUs (Intel Xeon).", "Our DFT code, r²SCAN+rVV10 relaxation, 2 runs (11 atoms): 2.7 min (200 k-points, 2 steps) and 4.5 min (72 k-points, 10 steps) on 16 vCPUs (Intel Xeon).", "Our DFT code, r²SCAN+rVV10 single point with band energies (11 atoms, 100 k-points, bands at 141 k-points): 1.9 min on 16 vCPUs (Intel Xeon).", "Our DFT code, r²SCAN+rVV10 single point with density of states (11 atoms, 36 k-points, 288-point k-mesh for the density of states): 62 s on 16 vCPUs (Intel Xeon).", "Our DFT code, r²SCAN+rVV10+SOC single point with density of states (11 atoms, 36 k-points, 288-point k-mesh for the density of states): 6.2 min on 16 vCPUs (AMD EPYC).", "Together these used 5.3 vCPU-hours."]}}